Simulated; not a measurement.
{"material": "La₃Se₄ on c-BN(110)", "family": "contacts to nitride semiconductors", "design": {"semiconductor": "c-BN", "face": "(110)", "contact": "La3Se4"}, "name": "La₃Se₄ on c-BN(110)", "semiconductor": "c-BN", "semiconductor_face": "(110)", "contact": "La3Se4", "contact_structure": "relaxed from COD 1537932", "contact_space_group": "I-43d", "spin": "none, so any magnetic order is left out", "terminating_element": null, "segregated_element": null, "method": "Periodic cells of alternating semiconductor and contact, each with two interfaces and its own orientation of the contact, which takes the strain. The learned potential PET-MAD chose each cell's endings and arrangement. Our DFT code then relaxed all but the semiconductor's middle in r²SCAN (PAW, 480 eV). A barrier joins r²SCAN's Fermi level to the bulk's HSE06 band edges through the electrostatic potential in that middle, with spin–orbit coupling in the valence edge. It and the interface energy are means of the cell's two interfaces. The interface energy is against the bulk semiconductor and the strained contact, whose strain energy is the learned potential's, at the chemical potentials given, which are in the middle of any range that is left free, and against the pure element for any added atoms. That with no reservoir has each cell at the potentials that favour it least, of those that the two crystals allow. A relaxation has settled once its forces are under 0.12 eV/Å and the next step promises under 0.03 eV, or once they are under 0.35 eV/Å and two steps have gained under 0.03 eV.", "check_against_measurements": {"summary": "This method failed its comparison with measurements on such contacts. Against published electron barriers of 13 contacts on GaN and AlN, it was 1.16 eV off (root mean square), though studies of n-type and p-type layers differ by more than that among themselves. Within one study, the difference between two contacts was 1.00 eV off, which is worse than the 0.42 eV of predicting none. AlGaN₂, BN, most compounds and interface energies are unchecked. That comparison came before the search was made to favour stoichiometric faces, and a rerun of most of its cases was still worse than predicting none. The calculated gaps of GaN and AlN are 3.15 and 5.61 eV, against a measured 3.43 (Liu et al., MRS Proceedings) and 6.02 (Physical Review B 82, 075208, 2010). So these values are this method's, and aren't known to be a real contact's.", "properties": {}}, "notes": ["every interface is clean and at 0 K; the search lets the outer 3 to 4 Å of each crystal mix, which for a reactive metal can take up most or all of the contact, as that may be only 11 Å thick", "the search is short and can miss the lowest arrangement, and the barriers have no image lowering or band bending", "the k-mesh is shifted to leave out the zone's centre, so states at a band's very edge aren't sampled; a negative barrier means that the Fermi level lies in the band, and its size is rough", "VASP supplied the band edges' small steps from the k-mesh to the true extrema, and the spin–orbit shift", "in choosing the cells, any more or less N than a stoichiometric face has was priced at whichever end of the semiconductor's range of chemical potentials favours it least"], "electron_barrier_eV": 1.9, "hole_barrier_eV": 3.88, "hse06_band_gap_eV": 5.78, "interface_energy_J_per_m2": 3.12, "interface_energy_with_no_reservoir_J_per_m2": 3.51, "values_are": "means over the cells", "cells_without_a_result": 0, "barrier_standard_error_eV": 0.19, "barrier_standard_error_is": "from the 0.27 eV by which such a contact's cells usually scatter", "chemical_potentials_against_the_elements_eV": {"B": -1.32, "N": -1.32, "La": -2.69, "Se": -2.02}, "cells": [{"contact_face": "(110)", "contact_strains_percent": [-2.8, -2.8], "area_angstrom2": 55.4, "formula": "B90La16N90Se20", "electron_barrier_eV": 1.92, "hole_barrier_eV": 3.86, "interface_energy_J_per_m2": 3.12, "k_mesh": [4, 4, 1], "largest_force_eV_per_angstrom": 0.212, "relaxation_settled": true, "thickest_mixed_layer_angstrom": 0.0, "contact_atoms": 36, "contact_atoms_over_3.6_angstrom_from_the_semiconductors": 30, "structure_from_the_learned_potential": {"lattice_angstrom": [[2.555, 7.227, 0.0], [-7.665, 0.0, 0.0], [1.275, 3.629, 38.325]], "species": ["La", "Se", "Se", "Se", "Se", "La", "La", "N", "N", "N", "N", "N", "N", "B", "B", "B", "B", "B", "B", "N", "N", "N", "N", "B", "N", "N", "B", "B", "B", "B", "B", "N", "N", "N", "N", "N", "N", "B", "B", "B", "B", "B", "B", "N", "N", "N", "N", "N", "N", "B", "B", "B", "B", "B", "B", "N", "N", "N", "N", "N", "N", "B", "B", "B", "B", "B", "B", "N", "N", "N", "N", "N", "N", "B", "B", "B", "B", "B", "B", "N", "N", "N", "N", "N", "N", "B", "B", "B", "B", "B", "B", "N", "N", "N", "N", "N", "N", "B", "B", "B", "B", "B", "B", "N", "N", "N", "N", "N", "N", "B", "B", "B", "B", "B", "B", "N", "N", "N", "N", "N", "N", "B", "B", "B", "B", "B", "B", "B", "B", "B", "B", "N", "N", "B", "N", "B", "N", "N", "N", "B", "B", "N", "N", "B", "N", "B", "N", "B", "N", "B", "N", "B", "B", "B", "B", "B", "B", "N", "N", "N", "N", "N", "N", "B", "B", "B", "B", "N", "B", "B", "N", "N", "N", "N", "N", "B", "B", "B", "B", "B", "B", "N", "N", "N", "N", "N", "N", "La", "La", "Se", "Se", "Se", "Se", "La", "La", "Se", "La", "Se", "Se", "La", "Se", "La", "Se", "La", "Se", "Se", "La", "Se", "La", "Se", "La", "Se", "Se", "La", "Se", "La"], "cartesian_positions_angstrom": [[-6.313, 1.276, -12.858], [-1.348, 6.681, -12.759], [-4.224, 3.286, -11.847], [-0.464, 3.436, -11.729], [-5.16, 6.628, -11.062], [-2.291, 1.248, -10.792], [-2.582, 5.248, -10.458], [-3.809, 0.77, -8.395], [-1.293, 0.8, -8.346], [-3.819, 4.414, -8.332], [-6.382, 0.801, -8.338], [-1.293, 4.422, -8.333], [1.275, 4.424, -8.329], [0.007, 0.137, -8.099], [-5.113, 0.149, -8.081], [0.012, 3.767, -8.075], [-5.125, 3.766, -8.079], [-2.551, 0.112, -8.041], [-2.555, 3.721, -8.045], [-5.11, 6.272, -7.078], [-5.105, 2.651, -7.085], [-0.004, 2.657, -7.076], [-2.554, 6.277, -7.061], [-6.387, 1.778, -7.055], [-2.555, 2.646, -7.05], [0.0, 6.262, -7.044], [1.282, 5.383, -7.045], [-3.831, 1.787, -7.028], [-1.276, 1.78, -7.026], [-3.832, 5.399, -7.02], [-1.282, 5.396, -7.008], [-3.834, 0.88, -5.765], [-6.39, 0.889, -5.764], [-1.274, 0.882, -5.756], [1.279, 4.494, -5.756], [-1.278, 4.496, -5.75], [-3.834, 4.5, -5.752], [0.002, -0.015, -5.719], [-5.111, 3.601, -5.713], [-5.115, -0.008, -5.709], [-2.551, -0.014, -5.707], [0.003, 3.599, -5.713], [-2.556, 3.603, -5.699], [-5.112, 6.312, -4.478], [-5.108, 2.698, -4.48], [-2.554, 6.311, -4.474], [0.0, 2.698, -4.477], [0.0, 6.315, -4.474], [-2.557, 2.697, -4.472], [-6.386, 1.798, -4.458], [1.278, 5.41, -4.457], [-1.275, 1.798, -4.454], [-3.834, 1.798, -4.455], [-1.274, 5.413, -4.45], [-3.834, 5.415, -4.451], [-1.278, 4.517, -3.194], [-3.832, 0.903, -3.194], [1.278, 4.517, -3.194], [-1.278, 0.903, -3.194], [-3.832, 4.517, -3.194], [-6.387, 0.903, -3.194], [-2.555, 0.0, -3.194], [-2.555, 3.613, -3.194], [-7.665, 0.0, -3.194], [0.0, 3.613, -3.194], [-5.11, 0.0, -3.194], [-5.11, 3.613, -3.194], [0.0, 6.323, -1.916], [-2.555, 2.71, -1.916], [-5.11, 6.323, -1.916], [0.0, 2.71, -1.916], [-2.555, 6.323, -1.916], [-5.11, 2.71, -1.916], [-1.278, 1.807, -1.916], [-1.278, 5.42, -1.916], [-6.387, 1.807, -1.916], [1.278, 5.42, -1.916], [-3.832, 1.807, -1.916], [-3.832, 5.42, -1.916], [-1.278, 0.903, -0.639], [-1.278, 4.517, -0.639], [-6.387, 0.903, -0.639], [1.278, 4.517, -0.639], [-3.832, 0.903, -0.639], [-3.832, 4.517, -0.639], [0.0, 3.613, -0.639], [0.0, 7.227, -0.639], [-5.11, 3.613, -0.639], [-5.11, 7.227, -0.639], [-2.555, 3.613, -0.639], [-2.555, 7.227, -0.639], [0.0, 2.71, 0.639], [0.0, 6.323, 0.639], [-5.11, 2.71, 0.639], [-5.11, 6.323, 0.639], [-2.555, 2.71, 0.639], [-2.555, 6.323, 0.639], [1.278, 5.42, 0.639], [-1.278, 1.807, 0.639], [-3.832, 5.42, 0.639], [-6.387, 1.807, 0.639], [-1.278, 5.42, 0.639], [-3.832, 1.807, 0.639], [1.278, 4.517, 1.916], [-1.278, 0.903, 1.916], [-3.832, 4.517, 1.916], [-6.387, 0.903, 1.916], [-1.278, 4.517, 1.916], [-3.832, 0.903, 1.916], [-7.665, 0.0, 1.916], [0.0, 3.613, 1.916], [-5.11, 0.0, 1.916], [-5.11, 3.613, 1.916], [-2.555, 0.0, 1.916], [-2.555, 3.613, 1.916], [-5.11, 6.323, 3.194], [0.0, 2.71, 3.194], [-2.555, 6.323, 3.194], [-5.11, 2.71, 3.194], [0.0, 6.323, 3.194], [-2.555, 2.71, 3.194], [-6.387, 1.807, 3.194], [1.278, 5.42, 3.194], [-3.832, 1.807, 3.194], [-3.832, 5.42, 3.194], [-1.278, 1.807, 3.194], [-1.278, 5.42, 3.194], [-0.0, -0.001, 4.452], [-5.11, 3.611, 4.453], [-2.555, -0.002, 4.456], [-0.001, 3.613, 4.454], [-1.278, 0.899, 4.47], [1.277, 4.511, 4.471], [-5.108, -0.002, 4.456], [-6.388, 0.898, 4.469], [-2.555, 3.611, 4.458], [-1.28, 4.512, 4.473], [-3.834, 4.51, 4.469], [-3.833, 0.899, 4.471], [1.277, 5.411, 5.727], [-6.388, 1.798, 5.724], [-5.111, 6.309, 5.743], [-5.111, 2.693, 5.74], [-1.28, 1.799, 5.724], [-0.002, 2.696, 5.746], [-3.831, 5.408, 5.728], [0.0, 6.307, 5.75], [-1.278, 5.408, 5.737], [-2.556, 6.306, 5.747], [-3.832, 1.794, 5.732], [-2.556, 2.695, 5.751], [-0.004, -0.005, 6.968], [-5.108, 3.6, 6.973], [-0.001, 3.61, 6.978], [-0.004, 7.218, 6.982], [-5.108, -0.012, 6.983], [-2.557, 3.606, 6.987], [-6.391, 0.884, 7.021], [-1.281, 0.887, 7.02], [-1.278, 4.496, 7.033], [-3.835, 4.496, 7.026], [-3.832, 0.882, 7.027], [1.278, 4.498, 7.033], [-6.395, 1.788, 8.276], [-1.279, 1.791, 8.283], [1.278, 5.404, 8.297], [-3.834, 5.395, 8.293], [-5.11, 2.648, 8.313], [-1.28, 5.39, 8.326], [-3.828, 1.773, 8.314], [-5.111, 6.26, 8.316], [-0.002, 2.666, 8.33], [-2.556, 2.664, 8.348], [-2.563, 6.272, 8.349], [0.002, 6.266, 8.355], [-0.0, 0.117, 9.304], [-5.112, 3.728, 9.307], [-5.1, 0.151, 9.354], [-0.007, 3.773, 9.346], [-2.567, 0.154, 9.351], [-2.552, 3.752, 9.373], [-6.402, 0.814, 9.604], [-3.835, 0.814, 9.596], [-1.264, 0.809, 9.598], [-1.279, 4.424, 9.622], [-3.853, 4.416, 9.612], [1.299, 4.389, 9.668], [-0.03, 1.647, 11.735], [-4.838, 4.874, 12.072], [-2.6, 3.03, 12.337], [-3.017, 7.064, 13.011], [0.88, 6.904, 13.121], [-6.457, 3.078, 14.029], [-1.205, 4.892, 14.153], [-3.696, 1.66, 14.738], [-3.939, 4.741, 15.611], [-7.511, 0.289, 15.561], [-0.082, 6.41, 16.488], [-1.358, 2.75, 16.471], [-6.236, 3.949, 17.394], [-5.224, 1.152, 17.377], [-2.404, 5.316, 18.175], [-5.202, 6.588, 18.854], [-2.412, 1.24, 18.891], [-0.385, 3.474, 19.789], [-4.217, 3.473, 19.827], [-6.246, 1.243, 20.721], [-1.375, 6.588, 20.764], [1.428, 5.315, 21.442], [-1.392, 1.154, 22.224], [-2.407, 3.95, 22.225], [-5.197, 2.752, 23.143], [-3.916, 6.413, 23.122], [-3.679, 0.294, 24.042], [-0.109, 4.747, 24.008], [0.13, 1.662, 24.864]]}, "structure_relaxed_in_r2scan": {"lattice_angstrom": [[2.555, 7.227, 0.0], [-7.665, 0.0, 0.0], [1.308, 3.552, 38.698]], "species": ["La", "Se", "Se", "Se", "Se", "La", "La", "N", "N", "N", "N", "N", "N", "B", "B", "B", "B", "B", "B", "N", "N", "N", "N", "B", "N", "N", "B", "B", "B", "B", "B", "N", "N", "N", "N", "N", "N", "B", "B", "B", "B", "B", "B", "N", "N", "N", "N", "N", "N", "B", "B", "B", "B", "B", "B", "N", "N", "N", "N", "N", "N", "B", "B", "B", "B", "B", "B", "N", "N", "N", "N", "N", "N", "B", "B", "B", "B", "B", "B", "N", "N", "N", "N", "N", "N", "B", "B", "B", "B", "B", "B", "N", "N", "N", "N", "N", "N", "B", "B", "B", "B", "B", "B", "N", "N", "N", "N", "N", "N", "B", "B", "B", "B", "B", "B", "N", "N", "N", "N", "N", "N", "B", "B", "B", "B", "B", "B", "B", "B", "B", "B", "N", "N", "B", "N", "B", "N", "N", "N", "B", "B", "N", "N", "B", "N", "B", "N", "B", "N", "B", "N", "B", "B", "B", "B", "B", "B", "N", "N", "N", "N", "N", "N", "B", "B", "B", "B", "N", "B", "B", "N", "N", "N", "N", "N", "B", "B", "B", "B", "B", "B", "N", "N", "N", "N", "N", "N", "La", "La", "Se", "Se", "Se", "Se", "La", "La", "Se", "La", "Se", "Se", "La", "Se", "La", "Se", "La", "Se", "Se", "La", "Se", "La", "Se", "La", "Se", "Se", "La", "Se", "La"], "cartesian_positions_angstrom": [[-6.341, 1.352, -13.005], [-1.387, 6.798, -12.698], [-4.355, 3.407, -11.938], [-0.471, 3.507, -11.844], [-5.184, 6.842, -11.108], [-2.382, 1.504, -10.598], [-2.612, 5.246, -10.389], [-3.81, 0.8, -8.357], [-1.292, 0.838, -8.303], [-3.842, 4.492, -8.286], [-6.391, 0.85, -8.297], [-1.269, 4.504, -8.288], [1.277, 4.482, -8.288], [0.008, 0.169, -8.106], [-5.12, 0.165, -8.1], [0.003, 3.829, -8.089], [-5.115, 3.823, -8.092], [-2.551, 0.132, -8.039], [-2.551, 3.603, -8.34], [-5.11, 6.318, -7.043], [-5.103, 2.694, -7.073], [-0.009, 2.703, -7.064], [-2.554, 6.309, -7.035], [-6.39, 1.821, -7.082], [-2.557, 2.686, -7.047], [0.002, 6.301, -7.01], [1.284, 5.432, -7.059], [-3.818, 1.816, -7.065], [-1.293, 1.82, -7.054], [-3.828, 5.417, -7.064], [-1.287, 5.411, -7.054], [-3.835, 0.906, -5.751], [-6.387, 0.914, -5.746], [-1.277, 0.908, -5.74], [1.281, 4.52, -5.74], [-1.279, 4.513, -5.744], [-3.833, 4.517, -5.747], [0.003, 0.012, -5.734], [-5.106, 3.622, -5.734], [-5.114, 0.007, -5.735], [-2.555, 0.005, -5.72], [-0.0, 3.622, -5.734], [-2.558, 3.61, -5.761], [-5.108, 6.323, -4.473], [-5.109, 2.709, -4.475], [-2.556, 6.324, -4.471], [0.0, 2.71, -4.473], [-0.002, 6.322, -4.466], [-2.555, 2.71, -4.474], [-6.387, 1.807, -4.473], [1.279, 5.42, -4.468], [-1.279, 1.809, -4.47], [-3.83, 1.81, -4.472], [-1.282, 5.415, -4.472], [-3.831, 5.416, -4.473], [-1.278, 4.517, -3.194], [-3.832, 0.903, -3.194], [1.278, 4.517, -3.194], [-1.278, 0.903, -3.194], [-3.832, 4.517, -3.194], [-6.387, 0.903, -3.194], [-2.555, 0.0, -3.194], [-2.555, 3.613, -3.194], [-7.665, 0.0, -3.194], [0.0, 3.613, -3.194], [-5.11, 0.0, -3.194], [-5.11, 3.613, -3.194], [0.0, 6.323, -1.916], [-2.555, 2.71, -1.916], [-5.11, 6.323, -1.916], [0.0, 2.71, -1.916], [-2.555, 6.323, -1.916], [-5.11, 2.71, -1.916], [-1.278, 1.807, -1.916], [-1.278, 5.42, -1.916], [-6.387, 1.807, -1.916], [1.278, 5.42, -1.916], [-3.832, 1.807, -1.916], [-3.832, 5.42, -1.916], [-1.278, 0.903, -0.639], [-1.278, 4.517, -0.639], [-6.387, 0.903, -0.639], [1.278, 4.517, -0.639], [-3.832, 0.903, -0.639], [-3.832, 4.517, -0.639], [0.0, 3.613, -0.639], [0.0, 7.227, -0.639], [-5.11, 3.613, -0.639], [-5.11, 7.227, -0.639], [-2.555, 3.613, -0.639], [-2.555, 7.227, -0.639], [0.0, 2.71, 0.639], [0.0, 6.323, 0.639], [-5.11, 2.71, 0.639], [-5.11, 6.323, 0.639], [-2.555, 2.71, 0.639], [-2.555, 6.323, 0.639], [1.278, 5.42, 0.639], [-1.278, 1.807, 0.639], [-3.832, 5.42, 0.639], [-6.387, 1.807, 0.639], [-1.278, 5.42, 0.639], [-3.832, 1.807, 0.639], [1.278, 4.517, 1.916], [-1.278, 0.903, 1.916], [-3.832, 4.517, 1.916], [-6.387, 0.903, 1.916], [-1.278, 4.517, 1.916], [-3.832, 0.903, 1.916], [-7.665, 0.0, 1.916], [0.0, 3.613, 1.916], [-5.11, 0.0, 1.916], [-5.11, 3.613, 1.916], [-2.555, 0.0, 1.916], [-2.555, 3.613, 1.916], [-5.11, 6.323, 3.194], [0.0, 2.71, 3.194], [-2.555, 6.323, 3.194], [-5.11, 2.71, 3.194], [0.0, 6.323, 3.194], [-2.555, 2.71, 3.194], [-6.387, 1.807, 3.194], [1.278, 5.42, 3.194], [-3.832, 1.807, 3.194], [-3.832, 5.42, 3.194], [-1.278, 1.807, 3.194], [-1.278, 5.42, 3.194], [-0.0, -0.001, 4.471], [-5.111, 3.613, 4.466], [-2.554, -0.0, 4.469], [0.0, 3.612, 4.469], [-1.278, 0.902, 4.468], [1.277, 4.517, 4.471], [-5.11, -0.001, 4.47], [-6.387, 0.902, 4.467], [-2.552, 3.613, 4.47], [-1.276, 4.517, 4.468], [-3.831, 4.514, 4.466], [-3.832, 0.902, 4.466], [1.279, 5.418, 5.752], [-6.39, 1.797, 5.748], [-5.11, 6.317, 5.746], [-5.109, 2.704, 5.737], [-1.275, 1.799, 5.75], [0.001, 2.705, 5.745], [-3.833, 5.416, 5.746], [0.001, 6.318, 5.749], [-1.276, 5.416, 5.751], [-2.554, 6.317, 5.747], [-3.832, 1.797, 5.747], [-2.555, 2.701, 5.745], [-0.002, -0.01, 7.032], [-5.105, 3.613, 6.991], [-0.005, 3.617, 7.007], [0.006, 7.23, 7.008], [-5.112, 0.004, 7.006], [-2.551, 3.617, 7.006], [-6.391, 0.896, 7.02], [-1.276, 0.9, 7.024], [-1.279, 4.522, 7.024], [-3.827, 4.517, 7.019], [-3.828, 0.898, 7.02], [1.278, 4.51, 7.03], [-6.398, 1.798, 8.327], [-1.271, 1.804, 8.339], [1.294, 5.43, 8.336], [-3.845, 5.436, 8.327], [-5.109, 2.688, 8.286], [-1.278, 5.436, 8.355], [-3.826, 1.82, 8.333], [-5.11, 6.301, 8.323], [0.002, 2.7, 8.312], [-2.553, 2.704, 8.322], [-2.561, 6.318, 8.341], [0.01, 6.309, 8.351], [0.006, -0.01, 9.611], [-5.106, 3.748, 9.312], [-5.105, 0.217, 9.364], [-0.012, 3.784, 9.374], [-2.559, 0.211, 9.369], [-2.546, 3.783, 9.386], [-6.377, 0.893, 9.562], [-3.832, 0.872, 9.563], [-1.286, 0.879, 9.561], [-1.281, 4.47, 9.573], [-3.847, 4.456, 9.575], [1.3, 4.415, 9.629], [-0.043, 1.618, 11.657], [-4.933, 5.101, 11.87], [-2.627, 3.193, 12.338], [-3.012, 7.099, 13.083], [0.764, 6.997, 13.184], [-6.486, 3.154, 13.982], [-1.224, 4.936, 14.224], [-3.768, 1.782, 14.653], [-3.996, 4.812, 15.754], [-7.528, 0.373, 15.489], [-0.064, 6.435, 16.576], [-1.356, 2.792, 16.531], [-6.221, 4.006, 17.574], [-5.258, 1.201, 17.33], [-2.447, 5.362, 18.29], [-5.214, 6.677, 19.074], [-2.5, 1.261, 18.878], [-0.447, 3.455, 19.914], [-4.286, 3.46, 20.001], [-6.327, 1.258, 21.046], [-1.376, 6.672, 20.831], [1.392, 5.361, 21.626], [-1.417, 1.189, 22.604], [-2.375, 3.996, 22.325], [-5.161, 2.77, 23.4], [-3.88, 6.419, 23.348], [-3.679, 0.35, 24.464], [-0.154, 4.787, 24.154], [0.072, 1.761, 25.287]]}}, {"contact_face": "(110)", "contact_strains_percent": [-2.8, -2.8], "area_angstrom2": 55.4, "formula": "B90La16N90Se20", "electron_barrier_eV": 1.88, "hole_barrier_eV": 3.9, "interface_energy_J_per_m2": 3.13, "k_mesh": [4, 4, 1], "largest_force_eV_per_angstrom": 0.216, "relaxation_settled": true, "thickest_mixed_layer_angstrom": 0.0, "contact_atoms": 36, "contact_atoms_over_3.6_angstrom_from_the_semiconductors": 30, "structure_from_the_learned_potential": {"lattice_angstrom": [[2.555, 7.227, 0.0], [-7.665, 0.0, 0.0], [-1.286, 0.013, 38.59]], "species": ["La", "Se", "Se", "Se", "Se", "La", "La", "N", "N", "N", "N", "N", "N", "B", "B", "B", "B", "B", "B", "N", "N", "N", "N", "N", "B", "B", "N", "B", "B", "B", "B", "N", "N", "N", "N", "N", "N", "B", "B", "B", "B", "B", "B", "N", "B", "N", "N", "N", "N", "N", "B", "B", "B", "B", "B", "N", "N", "N", "N", "N", "N", "B", "B", "B", "B", "B", "B", "N", "N", "N", "N", "N", "N", "B", "B", "B", "B", "B", "B", "N", "N", "N", "N", "N", "N", "B", "B", "B", "B", "B", "B", "N", "N", "N", "N", "N", "N", "B", "B", "B", "B", "B", "B", "N", "N", "N", "N", "N", "N", "B", "B", "B", "B", "B", "B", "N", "N", "N", "N", "N", "N", "B", "B", "B", "B", "B", "B", "B", "B", "B", "B", "B", "N", "B", "N", "N", "N", "N", "N", "N", "B", "B", "B", "B", "B", "N", "B", "N", "N", "N", "N", "B", "B", "B", "B", "B", "B", "N", "N", "N", "N", "N", "N", "B", "B", "B", "N", "B", "B", "N", "B", "N", "N", "N", "N", "B", "B", "B", "B", "B", "B", "N", "N", "N", "N", "N", "N", "La", "La", "Se", "Se", "Se", "Se", "La", "La", "Se", "La", "Se", "Se", "La", "Se", "La", "Se", "La", "Se", "Se", "La", "Se", "La", "Se", "La", "Se", "Se", "La", "Se", "La"], "cartesian_positions_angstrom": [[1.322, 5.118, -13.054], [-1.106, 6.926, -12.776], [-0.726, 3.156, -11.971], [-4.526, 2.981, -11.843], [-4.981, 6.87, -11.174], [-2.707, 5.078, -10.736], [-2.361, 1.214, -10.593], [-1.295, 4.422, -8.373], [-3.824, 4.423, -8.364], [-3.806, 0.777, -8.365], [1.269, 4.436, -8.331], [-1.298, 0.793, -8.315], [-6.384, 0.795, -8.311], [-5.127, 3.776, -8.084], [0.005, 3.767, -8.088], [0.006, 0.133, -8.077], [-2.557, 3.719, -8.084], [-5.112, 0.14, -8.073], [-2.555, 0.102, -7.999], [-5.098, 2.66, -7.08], [-5.112, 6.264, -7.068], [-0.002, 2.659, -7.073], [-2.544, 6.27, -7.055], [-2.554, 2.656, -7.046], [-6.38, 1.776, -7.048], [1.278, 5.371, -7.03], [-0.005, 6.25, -7.02], [-3.828, 5.398, -7.024], [-1.282, 5.378, -7.019], [-3.827, 1.785, -7.017], [-1.278, 1.783, -7.01], [-3.834, 0.887, -5.754], [-1.279, 4.487, -5.754], [-6.386, 0.89, -5.754], [-3.825, 4.494, -5.756], [1.284, 4.482, -5.749], [-1.276, 0.883, -5.749], [-5.103, 3.603, -5.714], [0.004, -0.005, -5.713], [0.003, 3.6, -5.714], [-5.111, 0.001, -5.704], [-2.552, 3.602, -5.698], [-2.555, -0.003, -5.688], [-5.108, 2.7, -4.48], [-6.388, 1.802, -4.458], [-5.11, 6.315, -4.48], [-2.557, 2.702, -4.467], [0.0, 2.704, -4.476], [-2.55, 6.318, -4.476], [0.002, 6.316, -4.47], [-3.83, 1.804, -4.452], [-1.274, 5.415, -4.458], [1.279, 5.41, -4.46], [-3.828, 5.419, -4.456], [-1.276, 1.805, -4.455], [-1.278, 4.517, -3.194], [-3.832, 0.903, -3.194], [1.278, 4.517, -3.194], [-1.278, 0.903, -3.194], [-3.832, 4.517, -3.194], [-6.387, 0.903, -3.194], [-2.555, 0.0, -3.194], [-2.555, 3.613, -3.194], [-7.665, 0.0, -3.194], [0.0, 3.613, -3.194], [-5.11, 0.0, -3.194], [-5.11, 3.613, -3.194], [0.0, 6.323, -1.916], [-2.555, 2.71, -1.916], [-5.11, 6.323, -1.916], [0.0, 2.71, -1.916], [-2.555, 6.323, -1.916], [-5.11, 2.71, -1.916], [-1.278, 1.807, -1.916], [-1.278, 5.42, -1.916], [-6.387, 1.807, -1.916], [1.278, 5.42, -1.916], [-3.832, 1.807, -1.916], [-3.832, 5.42, -1.916], [-1.278, 0.903, -0.639], [-1.278, 4.517, -0.639], [-6.387, 0.903, -0.639], [1.278, 4.517, -0.639], [-3.832, 0.903, -0.639], [-3.832, 4.517, -0.639], [0.0, 3.613, -0.639], [0.0, 7.227, -0.639], [-5.11, 3.613, -0.639], [-5.11, 7.227, -0.639], [-2.555, 3.613, -0.639], [-2.555, 7.227, -0.639], [0.0, 2.71, 0.639], [0.0, 6.323, 0.639], [-5.11, 2.71, 0.639], [-5.11, 6.323, 0.639], [-2.555, 2.71, 0.639], [-2.555, 6.323, 0.639], [1.278, 5.42, 0.639], [-1.278, 1.807, 0.639], [-3.832, 5.42, 0.639], [-6.387, 1.807, 0.639], [-1.278, 5.42, 0.639], [-3.832, 1.807, 0.639], [1.278, 4.517, 1.916], [-1.278, 0.903, 1.916], [-3.832, 4.517, 1.916], [-6.387, 0.903, 1.916], [-1.278, 4.517, 1.916], [-3.832, 0.903, 1.916], [-7.665, 0.0, 1.916], [0.0, 3.613, 1.916], [-5.11, 0.0, 1.916], [-5.11, 3.613, 1.916], [-2.555, 0.0, 1.916], [-2.555, 3.613, 1.916], [-5.11, 6.323, 3.194], [0.0, 2.71, 3.194], [-2.555, 6.323, 3.194], [-5.11, 2.71, 3.194], [0.0, 6.323, 3.194], [-2.555, 2.71, 3.194], [-6.387, 1.807, 3.194], [1.278, 5.42, 3.194], [-3.832, 1.807, 3.194], [-3.832, 5.42, 3.194], [-1.278, 1.807, 3.194], [-1.278, 5.42, 3.194], [0.005, -0.001, 4.453], [0.006, 3.616, 4.452], [-2.554, 0.002, 4.454], [-5.105, -0.0, 4.453], [-2.549, 3.613, 4.453], [-3.831, 0.901, 4.472], [-5.102, 3.615, 4.451], [-3.825, 4.512, 4.468], [-6.383, 0.898, 4.467], [-1.274, 4.513, 4.47], [1.284, 4.513, 4.471], [-1.275, 0.899, 4.471], [-5.111, 6.309, 5.74], [-3.831, 1.808, 5.726], [-1.278, 5.42, 5.723], [1.276, 5.416, 5.724], [-6.376, 1.805, 5.718], [-1.272, 1.809, 5.722], [0.009, 2.698, 5.739], [-3.828, 5.416, 5.72], [-2.553, 6.314, 5.745], [-2.55, 2.698, 5.743], [-5.106, 2.707, 5.744], [-0.001, 6.312, 5.744], [0.003, -0.012, 6.961], [-0.006, 3.607, 6.967], [-5.105, -0.008, 6.977], [-2.556, 3.6, 6.977], [-2.559, -0.002, 6.969], [-5.109, 3.606, 6.98], [-6.385, 0.889, 7.015], [-3.829, 4.498, 7.018], [-3.833, 0.896, 7.022], [1.27, 4.497, 7.026], [-1.277, 0.886, 7.022], [-1.283, 4.502, 7.022], [-6.388, 1.796, 8.281], [-1.274, 1.798, 8.286], [1.269, 5.399, 8.293], [-5.109, 6.254, 8.304], [-1.276, 5.405, 8.293], [-3.823, 5.383, 8.308], [-0.002, 2.665, 8.316], [-3.838, 1.787, 8.32], [0.001, 6.28, 8.325], [-2.553, 6.278, 8.34], [-5.117, 2.673, 8.341], [-2.553, 2.658, 8.343], [-0.0, 0.112, 9.269], [-2.565, 0.162, 9.326], [0.004, 3.728, 9.349], [-5.102, 0.15, 9.339], [-5.108, 3.782, 9.346], [-2.563, 3.767, 9.348], [-6.406, 0.797, 9.582], [-3.833, 0.814, 9.586], [-3.832, 4.424, 9.592], [-1.254, 0.778, 9.629], [1.262, 4.431, 9.642], [-1.266, 4.42, 9.628], [0.19, 1.229, 11.862], [-0.158, 5.097, 11.999], [-2.435, 6.883, 12.434], [-1.982, 2.993, 13.099], [-5.845, 3.17, 13.237], [1.439, 6.936, 14.034], [-3.795, 5.128, 14.314], [-3.848, 1.122, 14.803], [-1.044, 5.292, 15.757], [-0.043, 2.522, 15.66], [-4.934, 3.596, 16.626], [-6.207, 0.056, 16.576], [1.238, 6.074, 17.532], [-2.334, 1.638, 17.448], [-2.596, 4.705, 18.295], [0.198, 3.423, 18.98], [-5.139, 1.555, 18.994], [-4.606, 6.554, 19.916], [-0.775, 6.554, 19.939], [-1.305, 1.553, 20.856], [-3.634, 3.422, 20.877], [1.237, 4.705, 21.559], [-6.167, 1.639, 22.405], [-2.594, 6.076, 22.325], [-2.376, 0.057, 23.276], [-1.1, 3.595, 23.228], [-3.875, 2.521, 24.191], [-4.877, 5.293, 24.097], [-0.017, 1.122, 25.046]]}, "structure_relaxed_in_r2scan": {"lattice_angstrom": [[2.555, 7.227, 0.0], [-7.665, 0.0, 0.0], [-1.25, -0.047, 38.982]], "species": ["La", "Se", "Se", "Se", "Se", "La", "La", "N", "N", "N", "N", "N", "N", "B", "B", "B", "B", "B", "B", "N", "N", "N", "N", "N", "B", "B", "N", "B", "B", "B", "B", "N", "N", "N", "N", "N", "N", "B", "B", "B", "B", "B", "B", "N", "B", "N", "N", "N", "N", "N", "B", "B", "B", "B", "B", "N", "N", "N", "N", "N", "N", "B", "B", "B", "B", "B", "B", "N", "N", "N", "N", "N", "N", "B", "B", "B", "B", "B", "B", "N", "N", "N", "N", "N", "N", "B", "B", "B", "B", "B", "B", "N", "N", "N", "N", "N", "N", "B", "B", "B", "B", "B", "B", "N", "N", "N", "N", "N", "N", "B", "B", "B", "B", "B", "B", "N", "N", "N", "N", "N", "N", "B", "B", "B", "B", "B", "B", "B", "B", "B", "B", "B", "N", "B", "N", "N", "N", "N", "N", "N", "B", "B", "B", "B", "B", "N", "B", "N", "N", "N", "N", "B", "B", "B", "B", "B", "B", "N", "N", "N", "N", "N", "N", "B", "B", "B", "N", "B", "B", "N", "B", "N", "N", "N", "N", "B", "B", "B", "B", "B", "B", "N", "N", "N", "N", "N", "N", "La", "La", "Se", "Se", "Se", "Se", "La", "La", "Se", "La", "Se", "Se", "La", "Se", "La", "Se", "La", "Se", "Se", "La", "Se", "La", "Se", "La", "Se", "Se", "La", "Se", "La"], "cartesian_positions_angstrom": [[1.232, 5.275, -13.12], [-1.178, 7.043, -12.662], [-0.709, 3.24, -12.02], [-4.604, 3.146, -11.917], [-5.058, 6.916, -11.135], [-2.705, 5.108, -10.588], [-2.422, 1.426, -10.491], [-1.273, 4.513, -8.317], [-3.842, 4.505, -8.308], [-3.808, 0.806, -8.324], [1.275, 4.49, -8.293], [-1.292, 0.827, -8.283], [-6.385, 0.85, -8.289], [-5.114, 3.832, -8.1], [-0.004, 3.838, -8.098], [0.014, 0.167, -8.1], [-2.556, 3.621, -8.366], [-5.118, 0.167, -8.09], [-2.552, 0.13, -8.003], [-5.101, 2.703, -7.075], [-5.106, 6.317, -7.042], [-0.009, 2.709, -7.066], [-2.556, 6.305, -7.042], [-2.557, 2.692, -7.054], [-6.387, 1.828, -7.084], [1.285, 5.431, -7.055], [0.0, 6.294, -7.0], [-3.828, 5.415, -7.07], [-1.29, 5.407, -7.063], [-3.817, 1.823, -7.06], [-1.292, 1.826, -7.05], [-3.835, 0.906, -5.746], [-1.284, 4.512, -5.748], [-6.386, 0.916, -5.745], [-3.832, 4.513, -5.751], [1.282, 4.517, -5.742], [-1.276, 0.908, -5.737], [-5.106, 3.62, -5.736], [0.005, 0.011, -5.732], [-0.003, 3.625, -5.735], [-5.114, 0.006, -5.736], [-2.558, 3.606, -5.766], [-2.555, 0.005, -5.712], [-5.108, 2.708, -4.474], [-6.387, 1.808, -4.473], [-5.107, 6.322, -4.472], [-2.555, 2.71, -4.472], [-0.0, 2.71, -4.474], [-2.555, 6.323, -4.472], [0.0, 6.321, -4.463], [-3.829, 1.81, -4.471], [-1.281, 5.415, -4.474], [1.28, 5.417, -4.469], [-3.829, 5.414, -4.477], [-1.279, 1.81, -4.469], [-1.278, 4.517, -3.194], [-3.832, 0.903, -3.194], [1.278, 4.517, -3.194], [-1.278, 0.903, -3.194], [-3.832, 4.517, -3.194], [-6.387, 0.903, -3.194], [-2.555, 0.0, -3.194], [-2.555, 3.613, -3.194], [-7.665, 0.0, -3.194], [0.0, 3.613, -3.194], [-5.11, 0.0, -3.194], [-5.11, 3.613, -3.194], [0.0, 6.323, -1.916], [-2.555, 2.71, -1.916], [-5.11, 6.323, -1.916], [0.0, 2.71, -1.916], [-2.555, 6.323, -1.916], [-5.11, 2.71, -1.916], [-1.278, 1.807, -1.916], [-1.278, 5.42, -1.916], [-6.387, 1.807, -1.916], [1.278, 5.42, -1.916], [-3.832, 1.807, -1.916], [-3.832, 5.42, -1.916], [-1.278, 0.903, -0.639], [-1.278, 4.517, -0.639], [-6.387, 0.903, -0.639], [1.278, 4.517, -0.639], [-3.832, 0.903, -0.639], [-3.832, 4.517, -0.639], [0.0, 3.613, -0.639], [0.0, 7.227, -0.639], [-5.11, 3.613, -0.639], [-5.11, 7.227, -0.639], [-2.555, 3.613, -0.639], [-2.555, 7.227, -0.639], [0.0, 2.71, 0.639], [0.0, 6.323, 0.639], [-5.11, 2.71, 0.639], [-5.11, 6.323, 0.639], [-2.555, 2.71, 0.639], [-2.555, 6.323, 0.639], [1.278, 5.42, 0.639], [-1.278, 1.807, 0.639], [-3.832, 5.42, 0.639], [-6.387, 1.807, 0.639], [-1.278, 5.42, 0.639], [-3.832, 1.807, 0.639], [1.278, 4.517, 1.916], [-1.278, 0.903, 1.916], [-3.832, 4.517, 1.916], [-6.387, 0.903, 1.916], [-1.278, 4.517, 1.916], [-3.832, 0.903, 1.916], [-7.665, 0.0, 1.916], [0.0, 3.613, 1.916], [-5.11, 0.0, 1.916], [-5.11, 3.613, 1.916], [-2.555, 0.0, 1.916], [-2.555, 3.613, 1.916], [-5.11, 6.323, 3.194], [0.0, 2.71, 3.194], [-2.555, 6.323, 3.194], [-5.11, 2.71, 3.194], [0.0, 6.323, 3.194], [-2.555, 2.71, 3.194], [-6.387, 1.807, 3.194], [1.278, 5.42, 3.194], [-3.832, 1.807, 3.194], [-3.832, 5.42, 3.194], [-1.278, 1.807, 3.194], [-1.278, 5.42, 3.194], [-0.002, -0.001, 4.464], [-0.002, 3.612, 4.474], [-2.554, -0.002, 4.469], [-5.108, 0.003, 4.466], [-2.554, 3.615, 4.469], [-3.829, 0.903, 4.468], [-5.11, 3.614, 4.47], [-3.832, 4.516, 4.468], [-6.389, 0.903, 4.468], [-1.278, 4.517, 4.47], [1.276, 4.515, 4.468], [-1.278, 0.903, 4.468], [-5.11, 6.322, 5.738], [-3.831, 1.809, 5.747], [-1.276, 5.416, 5.752], [1.274, 5.416, 5.746], [-6.388, 1.81, 5.744], [-1.278, 1.812, 5.744], [-0.001, 2.709, 5.751], [-3.829, 5.419, 5.743], [-2.553, 6.325, 5.745], [-2.555, 2.713, 5.752], [-5.108, 2.711, 5.751], [-0.001, 6.322, 5.75], [0.001, 0.005, 6.987], [-0.002, 3.607, 7.044], [-5.105, 0.008, 7.01], [-2.548, 3.621, 7.016], [-2.56, 0.008, 7.01], [-5.114, 3.622, 7.014], [-6.383, 0.908, 7.011], [-3.828, 4.515, 7.012], [-3.834, 0.916, 7.018], [1.272, 4.514, 7.02], [-1.279, 0.907, 7.018], [-1.276, 4.515, 7.024], [-6.4, 1.823, 8.326], [-1.259, 1.821, 8.335], [1.264, 5.402, 8.34], [-5.111, 6.289, 8.272], [-1.271, 5.413, 8.348], [-3.826, 5.425, 8.328], [0.001, 2.689, 8.328], [-3.832, 1.822, 8.361], [0.001, 6.304, 8.316], [-2.552, 6.31, 8.319], [-5.116, 2.705, 8.344], [-2.546, 2.697, 8.351], [0.004, 0.125, 9.275], [-2.564, 0.164, 9.364], [0.001, 3.617, 9.639], [-5.094, 0.161, 9.377], [-5.112, 3.833, 9.374], [-2.558, 3.827, 9.376], [-6.401, 0.821, 9.556], [-3.829, 0.847, 9.567], [-3.833, 4.485, 9.568], [-1.253, 0.802, 9.596], [1.284, 4.508, 9.594], [-1.286, 4.5, 9.584], [0.133, 1.411, 11.761], [-0.141, 5.093, 11.865], [-2.495, 6.899, 12.395], [-2.041, 3.12, 13.177], [-5.809, 3.221, 13.278], [1.392, 7.027, 13.945], [-3.863, 5.251, 14.376], [-3.838, 1.128, 14.688], [-1.068, 5.394, 15.904], [-0.105, 2.608, 15.591], [-5.041, 3.78, 16.72], [-6.305, 0.177, 16.615], [1.124, 6.18, 17.781], [-2.392, 1.752, 17.36], [-2.62, 4.797, 18.444], [0.115, 3.468, 19.255], [-5.121, 1.685, 18.959], [-4.608, 6.737, 20.069], [-0.772, 6.739, 20.163], [-1.287, 1.681, 21.282], [-3.714, 3.469, 20.972], [1.217, 4.79, 21.793], [-6.214, 1.742, 22.882], [-2.704, 6.17, 22.445], [-2.467, 0.166, 23.626], [-1.207, 3.777, 23.512], [-3.924, 2.595, 24.66], [-4.891, 5.38, 24.33], [0.017, 1.094, 25.56]]}}], "notes_on_the_results": {"notes": ["the search could add or remove atoms at the chemical potentials given, as if from a reservoir, and the interface energy includes what that gained; had the two crystals been their only source, with pure elements left over, the same cells would give 3.51 J/m², or less if those elements reacted in turn"]}, "run_times": ["structure search with the learned potential PET-MAD, 2 runs (216 atoms): 1,347 to 1,713 s each on 16 vCPUs (AMD EPYC).", "r²SCAN relaxation in our DFT code, 2 runs (216 atoms): 518 to 600 s each on 16 vCPUs (Intel Xeon).", "r²SCAN single point in our DFT code (216 atoms): 907 s on 16 vCPUs (Intel Xeon).", "r²SCAN single point in our DFT code (216 atoms): 173 s on 16 vCPUs (AMD EPYC)."]}